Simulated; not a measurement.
{"formula": "ZrIrSn", "space_group": "P-62c", "property": "relaxed structure and formation energy", "method": {"name": "r²SCAN", "program": "dft", "known_error": "On alloys and other crystals with few anions or none in our tests, it missed measured formation enthalpies by 0.05 eV per atom and volumes by 1.5% on average. Its competing phases and elements may have used one too. Put on one zero, their energies agreed within 0.13 meV per atom in nine of ten, but about one magnetic run in fifty ended in another state."}, "notes": ["A learned potential took the relaxation's first steps, and DFT finished it. No distortion of lower symmetry was looked for, except any that an order of spins or orbitals brings, so the crystal may be unstable against one.", "The values with spin–orbit coupling rest on a further run, with no atom moved. All the others leave it out.", "The hull is built from a list of measured and predicted phases of these elements, in the same method. Most of those were relaxed by a learned potential and then loosely by DFT, which in a few left the potential's cell as it was.", "In our tests the cohesive energies of 22 transition metals missed by 0.4 eV per atom on average, and a compound carries its elements' errors in proportion.", "The states at the Fermi level are averaged over about 0.1 eV.", "A label such as Ir1 counts that element's sites, in the structure's order.", "The formation energy is relative to ω-Zr (lower in r²SCAN than its usual form), fcc Ir and grey Sn.", "r²SCAN puts grey tin, the reference for Sn, about 0.1 eV per atom too far below white tin, the metal (against the real difference in Mehl et al., arXiv:2010.07168). So a metal's formation energy can be about 0.1 eV too high for each Sn atom, as our fit to measured intermetallics also finds, with a wide scatter. That changes its energy above the hull only where elemental Sn is a competing phase."], "structure": {"cell": {"a": 7.343, "c": 7.405}, "sites": [["Zr", "6h", 0.0185, 0.4045, 0.25], ["Ir", "2b", 0, 0, 0.25], ["Ir", "4f", "1/3", "2/3", 0.5385], ["Sn", "6g", 0.7299, 0, 0]], "relaxed_in": "r²SCAN", "before_relaxation": {"source": "a calculated one from the Materials Project", "space_group": "P-62c", "cell": {"a": 7.352, "c": 7.406}, "sites": [["Zr", "6h", 0.0189, 0.4045, 0.25], ["Ir", "2b", 0, 0, 0.25], ["Ir", "4f", "1/3", "2/3", 0.5385], ["Sn", "6g", 0.7296, 0, 0]]}}, "values": {"formation_energy_eV_per_atom": -0.832, "energy_above_hull_meV_per_atom": 0, "cohesive_energy_eV_per_atom": 6.19, "band_gap_eV": 0.0, "states_at_fermi_level_per_eV_per_atom": 0.42, "unenhanced_sommerfeld_coefficient_mJ_per_K2_per_mol_of_atoms": 0.99, "density_g_per_cm3": 11.59, "volume_Å3_per_atom": 19.21, "magnetic_order": "none", "formation_energy_with_spin_orbit_eV_per_atom": -0.827, "band_gap_with_spin_orbit_eV": 0.0, "states_at_fermi_level_with_spin_orbit_per_eV_per_atom": 0.33, "dimensions_of_bonding": 3, "is_polar": false, "nearest_neighbours_Å": {"Ir–Sn": 2.71, "Zr–Ir": 2.84}, "neighbours": {"Zr": "5 Ir (2 at 2.84, 1 at 2.90 and 2 at 3.03 Å), 6 Sn (2 at 3.08, 2 at 3.10 and 2 at 3.23 Å) and 4 Zr at 3.71 Å", "Ir1": "6 Sn at 2.71 Å and 3 Zr at 2.90 Å", "Ir2": "3 Sn at 2.72 Å, 6 Zr (3 at 2.84 and 3 at 3.03 Å) and 1 Ir at 3.13 Å", "Sn": "4 Ir (2 at 2.71 and 2 at 2.72 Å) and 6 Zr (2 at 3.08, 2 at 3.10 and 2 at 3.23 Å)"}, "shortest_distances_of_other_pairs_Å": {"Sn–Sn": 3.44}, "lowest_mixture_of_other_formulas": [{"formula": "ZrSn2", "space_group": "Fddd", "share_of_atoms": 0.429, "formation_energy_eV_per_atom": -0.434, "structure_is_from": "the Materials Project"}, {"formula": "Zr2Ir5Sn", "space_group": "Pbam", "share_of_atoms": 0.381, "formation_energy_eV_per_atom": -0.793, "structure_is_by_analogy": true}, {"formula": "ZrIr", "space_group": "Cmcm", "share_of_atoms": 0.191, "formation_energy_eV_per_atom": -0.972, "structure_is_from": "the Materials Project"}], "energy_above_that_mixture_meV_per_atom": -159}, "measured": ["Measured on ZrSnIr (P-62m): volume 18.88 Å³/atom (diffraction)."], "notes_on_the_results": {"notes": ["Another structure of this formula, one built by analogy with a form of TiIrSn, in space group F-43m, lies 14 meV per atom above the crystal.", "The relaxed crystal is itself among the listed phases, one from the Materials Project, and the Materials Project or the COD lists a sample in its space group.", "No lower state came from starting with parallel spins."]}, "run_times": {"relaxation_and_ground_state": ["The learned potential PET-MAD, first guess at the structure, which DFT may not use (18 atoms): 11 s on 4 vCPUs (AMD EPYC).", "r²SCAN single point, 4 runs (18 atoms): from 18 s (5×5×5 k-mesh, light settings) to 39 s (5×5×5 k-mesh, spin-polarised, light settings) on 4 vCPUs (AMD EPYC), summing to 2.1 min.", "r²SCAN single point (18 atoms, 7×7×7 k-mesh): 17 s on 16 vCPUs (AMD EPYC).", "r²SCAN relaxation (18 atoms, 5×5×5 k-mesh, 6 steps): 18 s on 16 vCPUs (AMD EPYC).", "r²SCAN single point with band energies (18 atoms, 162 k-points, bands at 80 k-points): 31 s on 16 vCPUs (AMD EPYC).", "r²SCAN single point with density of states (18 atoms, 4×4×4 k-mesh, 8×8×8 k-mesh for the density of states): 16 s on 16 vCPUs (AMD EPYC).", "r²SCAN+SOC single point with density of states (18 atoms, 4×4×4 k-mesh, 8×8×8 k-mesh for the density of states): 52 s on 16 vCPUs (AMD EPYC).", "Together these used 45 vCPU-minutes."]}}